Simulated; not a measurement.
{"formula": "FrMg4P3", "space_group": "P4/mmm", "property": "spin–orbit splittings at the band edges", "method": {"name": "r²SCAN with spin–orbit coupling", "program": "dft", "known_error": "In our tests on 11 semiconductors with no atom heavier than tellurium, r²SCAN's split-off energies were typically 5% under the measured ones (in Carrier and Wei, arXiv:cond-mat/0403409), while its gaps are usually too narrow, and its spin splittings have had only one test against measurement (Sakano et al., arXiv:1205.3005)."}, "notes": ["The bands, and so the gap, were made self-consistent with spin–orbit coupling, with no atom moved.", "The crystal has an inversion, which with time reversal keeps every level twofold, so no band's spins are split.", "The remaining notes are on the crystal's structure and ground state.", "Nearly all the compounds of Fr from which the hull is built are copies of like elements' compounds, so a missing competing phase is likelier than usual.", "The gap in r²SCAN+rVV10 is typically 20 to 30% too narrow, by our tests."], "values": {"r²SCAN_gap_without_the_coupling_eV": 1.7, "r²SCAN_gap_with_the_coupling_eV": 1.68, "valence_top_at": "Γ", "conduction_bottom_at": "M", "valence_split_off_energy_eV": 0.12, "valence_spin_splitting_meV": 0, "valence_spin_splitting_coefficient_α_eV_Å": 0, "conduction_spin_splitting_meV": 0, "conduction_spin_splitting_coefficient_α_eV_Å": 0}, "structure": {"cell": {"a": 4.366, "c": 10.581}, "sites": [["Fr", "1a", 0, 0, 0], ["Mg", "4i", 0, 0.5, 0.3467], ["P", "1b", 0, 0, 0.5], ["P", "2h", 0.5, 0.5, 0.2288]], "relaxed_in": "r²SCAN+rVV10", "starting_structure": "a guess, made by putting other elements into another crystal's structure, with its cell estimated from like compounds, by learned potentials and a fit to DFT's volumes"}, "ground_state": {"method": "r²SCAN+rVV10", "program": "dft", "energy_above_hull_meV_per_atom": 0, "magnetic_order": "none"}, "notes_on_the_results": {"notes": ["Without the coupling, the valence edge at Γ has three levels within 170 meV. With it, the second pair of levels there lies 162 meV lower than the first, and the third 250 meV lower. That fits one threefold level which the crystal field has split, with a split-off energy of 121 meV, though the levels' orbitals weren't examined.", "Without the coupling, the conduction edge isn't a threefold level that lies clear of the other bands, so it gets no split-off energy."]}, "run_times": {"this_property": ["r²SCAN single point, 2 runs (8 atoms): 7 s (64 k-points) and 10 s (196 k-points) on 4 vCPUs (Intel Xeon).", "r²SCAN single point with band energies, 2 runs (8 atoms, 64 k-points): 7 s (bands at 11 k-points) and 15 s (bands at 40 k-points) on 4 vCPUs (Intel Xeon).", "r²SCAN+SOC single point with band energies (8 atoms, 64 k-points, with a search for the band edges over many further k-points): 84 s on 16 vCPUs (Intel Xeon).", "Together these used 25 vCPU-minutes."]}}